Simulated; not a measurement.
{"subject": "Diffusion of one Cl adatom on monolayer MoTe₂", "series": ["Adatoms on monolayer MoTe₂, in which the adatom changes", "Cl adatoms on free-standing monolayers, in which the monolayer changes"], "substrate": "The cell has Mo₁₆Te₃₂ and one adatom, in 14.16 × 14.16 Å at 60°, and is 19.1 Å high. The sheet is free-standing, with no atom held, and its unstrained r²SCAN+rVV10 lattice constant is 3.540 Å. The clean slab was relaxed in each semilocal method, also from one random shake, which found nothing lower by over 0.02 eV.", "method": {"r²SCAN+rVV10": "Plane-wave PAW in the DFT code, with a cutoff of 450 eV (the middle of a smooth one), 2 × 2 k-points centred on Γ, Gaussian smearing of 0.01 eV extrapolated to zero, and a dipole correction. Spin is collinear, with a free moment. Each site and saddle is converged to 0.03 eV/Å on DFT's own forces, and each saddle's DFT curvature along its path is negative or nearly zero, unless a doubt says otherwise. Forces had an SCF tolerance of 1e-6 eV an atom, which is looser than the default. Each energy had the default, and the program's search for lower electronic states.", "rev-vdW-DF2": "Converged in the same way at its own lattice constant (-0.0%), with a cutoff of 420 eV. r²SCAN+rVV10's points didn't give its barriers, so it had a search of its own, from those paths.", "PBEsol": "Converged in the same way at its own lattice constant (-1.4%), with a cutoff of 420 eV. r²SCAN+rVV10's points didn't give its barriers, so it had a search of its own, from those paths.", "HSE06+D3(BJ)": "Single points on r²SCAN+rVV10's structures, at 420 eV, with the search for lower electronic states. D3 has its published weights, under which its coefficients can jump along a path, so the barriers are HSE06's without it. Only each route's highest saddle was repeated.", "search": "The learned potential PET-MAD-S v1.6.0, corrected to this case's 29 r²SCAN+rVV10 points, proposed the structures. From 8 unlike places it found 1 site and traced 2 paths between sites. Exchange with the surface's atoms isn't covered. Every energy here is DFT's, but which sites a saddle joins, and the stability of each point in other directions, rest on that corrected potential.", "left_out": "The energies have no zero-point or thermal part, and no spin–orbit coupling. The cell is neutral, and the surface has no defects but those named."}, "known_errors": ["Against 87 measured barriers on flat faces, mostly of metals, r²SCAN+rVV10's median error is 26% (0.08 eV), more often too high than too low, which misses our mark of 20%. Between cases that share an adatom or a substrate and differ by over 0.1 eV, it has the right order in 169 of 186 pairs, with a mean error of 47% of the mean difference. The measurements have errors too, and those of different laboratories sometimes differ severalfold. Only 9 of them aren't on metals (Ge(001), Si(001), TiO2(110), graphene), and there the median error is 31% (0.09 eV), or 26% in PBEsol.", "Against 26 measured adsorption energies of metal atoms, nearly all on metals, r²SCAN+rVV10's median error is 26% (0.53 eV; always guessing the measured median gives 15%), and it binds too strongly in 21. That misses our mark of 10%.", "A harder search from other starts, begun on another potential, was made for 10 random cases of this sort. It changed 1 of 8 barriers by over 0.03 eV (+0.03 eV), and 1 more had a value in only one of the searches. Rearranged structures are only met by chance, and it met one over 0.1 eV below the usual search's lowest in none of those cases. In one its lowest site was 0.4 eV (15%) higher.", "In 5 random cases on sheets, a wider cell changed barriers by a mean of 0.01 eV (2% of their mean size) and at most 0.02 eV, and adsorption energies by a mean of 0.03 eV (1% of their mean size) and at most 0.08 eV. In 1 case the larger cell gave no barrier."], "meanings": "An adsorption energy is from the clean slab and the free atom, and is negative where the atom binds. A barrier for hopping is the highest saddle on the lowest route that was found from the adatom's lowest site to a copy of it, less that site's energy. A structure counts as rearranged, and not as a site, if an atom of the slab has left its place, or if the adatom lies over 2 Å below where it would touch the slab from above (by covalent radii).", "energies_eV": {"barrier for hopping, in the easiest direction": {"r²SCAN+rVV10": 0.118, "rev-vdW-DF2": 0.025, "PBEsol": 0.047, "HSE06": 0.209}, "adsorption energy": {"r²SCAN+rVV10": -1.389, "rev-vdW-DF2": -1.491, "PBEsol": -1.569, "HSE06+D3(BJ)": -1.38}}, "agreement_between_methods": ["The barrier for hopping spans 0.184 eV among these 4 methods, or 184% of their mean size.", "The adsorption energy spans 0.189 eV among these 4 methods, or 13% of their mean size.", "They agree on the sign of each energy that more than one of them gives."], "rates_per_second": {"about": "At 25, 100, 250 and 400 °C, for crossing one copy of that saddle from the site that its barrier counts from, by transition-state theory with no tunnelling or recrossing. Every method takes r²SCAN+rVV10's prefactors, which treat the adatom alone, on a held slab, as a quantum harmonic oscillator. The prefactors haven't been checked against measurements, and an error of 0.1 eV in a barrier changes a rate 49-fold at 25 °C and 5.6-fold at 400 °C.", "hopping, in the easiest direction": {"prefactor": "2.0e12, 2.0e12, 2.0e12, 2.0e12 (from vibrations of 1.4, 1.7 and 5.3 THz at the site, and 1.6 and 4.1 THz across the saddle)", "note": "The barrier is under 3 kT from 25 °C in rev-vdW-DF2 and PBEsol, and from 250 °C in r²SCAN+rVV10. The motion is then no longer by separate hops, and the rate is only a scale.", "r²SCAN+rVV10": "2.0e10, 5.1e10, 1.4e11, 2.6e11", "rev-vdW-DF2": "7.6e11, 9.1e11, 1.1e12, 1.3e12", "PBEsol": "3.2e11, 4.6e11, 7.0e11, 8.8e11", "HSE06": "5.9e8, 3.0e9, 1.9e10, 5.4e10", "fastest_over_slowest": "1.3e3, 3.1e2, 59, 24"}}, "routes_in_r²SCAN+rVV10": {"barrier for hopping, in the easiest direction": "Routes of this height span the whole plane. On the corrected potential one of them has 2 moves, of 1.8 and 1.7 Å, and advances by (3.5, 0.0) Å."}, "sites_and_saddles_in_r²SCAN+rVV10": {"lowest site": {"place": "1.0 Å from a hexagon's centre", "nearest_neighbours_A": "1 Te at 2.65", "height_over_the_clean_slab's_outermost_atom_A": 2.38, "most_displaced_atom_of_the_slab": "Te, by 0.08 Å", "adatom's_Bader_charge_e": -0.51, "adatom's_Hirshfeld_moment_muB": 0.32, "cell's_moment_muB": 1.0, "highest_filled_and_lowest_empty_level_at_the_sampled_k_points_from_the_vacuum_eV": {"r²SCAN+rVV10": [-5.52, -5.01], "HSE06+D3(BJ)": [-5.68, -4.79]}, "atoms_around_the_adatom_A": "Cl 0.00 0.00 0.00; Te -0.88 -0.50 -2.45; Te 2.68 -0.51 -2.37; Te 0.90 2.58 -2.37; Te 0.89 -3.58 -2.36; Te -2.66 2.56 -2.36"}, "saddle of the hop": {"energy_over_the_lowest_site_eV": 0.118, "place": "a hexagon's centre", "nearest_neighbours_A": "1 Te at 3.07, 2 Te at 3.14", "height_over_the_clean_slab's_outermost_atom_A": 2.35, "most_displaced_atom_of_the_slab": "Mo, by 0.04 Å", "adatom's_Bader_charge_e": -0.61, "adatom's_Hirshfeld_moment_muB": 0.13, "cell's_moment_muB": 1.0, "highest_filled_and_lowest_empty_level_at_the_sampled_k_points_from_the_vacuum_eV": {"HSE06+D3(BJ)": [-5.94, -5.64]}, "adatom's_rough_share_of_the_motion_along_the_path": 0.94, "atoms_around_the_adatom_A": "Cl 0.00 0.00 0.00; Te -1.73 -1.00 -2.33; Te 1.84 -1.00 -2.34; Te 0.05 2.10 -2.34; Mo 0.05 -2.01 -4.12; Mo -1.72 1.05 -4.12; Mo 1.82 1.06 -4.12"}}, "in_the_other_searches": {"rev-vdW-DF2": {"lowest site": {"place": "0.9 Å from a hexagon's centre", "nearest_neighbours_A": "1 Te at 2.70", "size_of_the_adatom's_moment_muB": 0.29}, "saddle of the easiest hop": {"place": "0.4 Å from a hexagon's centre", "nearest_neighbours_A": "1 Te at 2.89, 1 Te at 3.27, 1 Te at 3.28", "size_of_the_adatom's_moment_muB": 0.1}}, "PBEsol": {"lowest site": {"place": "a hexagon's centre", "nearest_neighbours_A": "1 Te at 3.01, 1 Te at 3.06, 1 Te at 3.07", "size_of_the_adatom's_moment_muB": 0.05}, "saddle of the easiest hop": {"place": "0.2 Å from a bond's middle", "nearest_neighbours_A": "1 Te at 2.64", "size_of_the_adatom's_moment_muB": 0.32}}}, "clean_surface": {"band_edges_on_a_Γ_centred_3x3_mesh_from_the_vacuum_eV": {"r²SCAN+rVV10": [-5.07, -3.9], "HSE06+D3(BJ)": [-5.21, -3.7]}, "the_same_at_the_k_points_of_the_adatom's_runs,_which_can_miss_the_edges": {"r²SCAN+rVV10": [-5.17, -3.78], "HSE06+D3(BJ)": [-5.31, -3.57]}}, "free_atom": {"moment_muB": {"r²SCAN+rVV10": 1.0, "rev-vdW-DF2": 1.0, "PBEsol": 1.0, "HSE06+D3(BJ)": 1.0}}, "run_times": ["r²SCAN+rVV10 scan of a sheet's lattice constant in the DFT code (3 atoms): 17 s on 8 vCPUs (AMD EPYC).", "r²SCAN+rVV10 relaxation of a clean slab (48 atoms): 219 s on 16 vCPUs (AMD EPYC).", "search for sites and paths on the learned potential PET-MAD-S v1.6.0 (49 atoms): 61 s on 8 vCPUs (AMD EPYC).", "r²SCAN+rVV10 single points that steer the search in the DFT code, 5 runs (49 atoms): 87 to 220 s each on 16 vCPUs (AMD EPYC, AMD EPYC 9755, Intel Xeon).", "search for sites and paths on the learned potential PET-MAD-S v1.6.0, corrected to the DFT points so far, 10 runs (49 atoms): 76 to 433 s each on 8 vCPUs (AMD EPYC, Intel Xeon).", "r²SCAN+rVV10 points that settle a minimum, and its search for lower states, in the DFT code (49 atoms): 1,353 s on 16 vCPUs (Intel Xeon).", "r²SCAN+rVV10 points that settle a saddle, and its search for lower states, in the DFT code, 3 runs (49 atoms): 576 to 1,475 s each on 16 vCPUs (AMD EPYC, Intel Xeon).", "r²SCAN+rVV10 single point of a clean slab, with the search for lower states, in the DFT code (48 atoms): 441 s on 16 vCPUs (Intel Xeon).", "r²SCAN+rVV10 states of a free atom in the DFT code (1 atoms): 175 s on 8 vCPUs (AMD EPYC).", "r²SCAN+rVV10 single point of a clean slab, for its band edges, in the DFT code (48 atoms): 10 s on 32 vCPUs (Intel Xeon).", "r²SCAN+rVV10 single points for the adatom's vibrations in the DFT code, 2 runs (49 atoms): 406 to 451 s each on 16 vCPUs (AMD EPYC 9755).", "rev-vdW-DF2 scan of a sheet's lattice constant in the DFT code (3 atoms): 22 s on 8 vCPUs (AMD EPYC).", "rev-vdW-DF2 relaxation of a clean slab, 2 runs (48 atoms): 20 to 241 s each on 16 vCPUs (Intel Xeon 6975P-C, Intel Xeon Platinum 8488C).", "rev-vdW-DF2 single point of a clean slab, with the search for lower states, in the DFT code (48 atoms): 79 s on 16 vCPUs (AMD EPYC).", "rev-vdW-DF2 states of a free atom in the DFT code (1 atoms): 169 s on 8 vCPUs (AMD EPYC 9755).", "rev-vdW-DF2 points that settle a minimum, and its search for lower states, in the DFT code, 2 runs (49 atoms): 232 to 286 s each on 16 vCPUs (AMD EPYC, Intel Xeon).", "rev-vdW-DF2 points that settle a saddle, and its search for lower states, in the DFT code, 3 runs (49 atoms): 243 to 604 s each on 16 vCPUs (AMD EPYC, Intel Xeon).", "rev-vdW-DF2 single points that steer the search in the DFT code (49 atoms): 72 s on 16 vCPUs (Intel Xeon 6975P-C).", "PBEsol scan of a sheet's lattice constant in the DFT code (3 atoms): 17 s on 8 vCPUs (AMD EPYC).", "PBEsol relaxation of a clean slab, 2 runs (48 atoms): 15 to 191 s each on 16 vCPUs (AMD EPYC, Intel Xeon).", "PBEsol single point of a clean slab, with the search for lower states, in the DFT code (48 atoms): 82 s on 16 vCPUs (Intel Xeon).", "PBEsol states of a free atom in the DFT code (1 atoms): 29 s on 8 vCPUs (AMD EPYC).", "PBEsol points that settle a minimum, and its search for lower states, in the DFT code, 2 runs (49 atoms): 251 to 546 s each on 16 vCPUs (AMD EPYC, Intel Xeon).", "PBEsol points that settle a saddle, and its search for lower states, in the DFT code, 4 runs (49 atoms): 99 to 3,642 s each on 16 vCPUs (AMD EPYC, Intel Xeon).", "PBEsol single points that steer the search in the DFT code (49 atoms): 63 s on 16 vCPUs (Intel Xeon 6975P-C).", "HSE06+D3(BJ) single point of a clean slab, with the search for lower states, in the DFT code (48 atoms): 46 s on one H100.", "HSE06+D3(BJ) states of a free atom in the DFT code (1 atoms): 88 s on 8 vCPUs (AMD EPYC 9755).", "HSE06+D3(BJ) single point of a clean slab, for its band edges, in the DFT code (48 atoms): 9 s on one H100.", "HSE06+D3(BJ) single points, with the search for lower states, in the DFT code (49 atoms): 101 s on one H100."]}